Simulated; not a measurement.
{"formula": "Mg4Sb2O9", "space_group": "P-3c1", "property": "point defect", "of": {"defect": "Mg vacancy", "site": ["Mg", "4d", "1/3", "2/3", 0.3131]}, "method": {"name": "r²SCAN supercell at one k-point, searched from several starting structures in PBEsol, corrected for its size, and set against HSE06's band edges", "program": "VASP 6.6.1, with our DFT code for the band edges and the permittivity, and pydefect 0.10.1 for the correction", "known_error": "This sort of defect wasn't checked systematically, but donors' levels deeper than 0.1 eV were 0.4 eV from measured ones on average, and anion vacancies' 0.6 eV, and localised holes were up to 0.8 eV too deep; formation energies were 0.5 eV off for Schottky and Frenkel pairs, nearly all in halides, and a like calculation of neutral oxygen vacancies was 0.8 eV off."}, "notes": ["At a charge of 0 or above, the vacancy's holes can bond the anions around it in many ways. So further starting structures brought those anions together, or moved one towards the empty site. The most promising new structures, if any, were also relaxed in r²SCAN, and count where it finds them clearly lower. A still lower one isn't ruled out.", "The remaining notes are on the crystal's structure and ground state.", "The gap in r²SCAN is typically 20 to 30% too narrow, by our tests."], "caution": "Some of these results are doubtful; see the notes after them.", "structure": {"cell": {"a": 5.169, "c": 13.962}, "sites": [["Mg", "4d", "1/3", "2/3", 0.0175], ["Mg", "4d", "1/3", "2/3", 0.3131], ["Sb", "4c", 0, 0, 0.1441], ["O", "6f", 0.2864, 0, 0.25], ["O", "12g", 0.0288, 0.3525, 0.9144]], "relaxed_in": "r²SCAN", "starting_structure": "a calculated one from the Alexandria database"}, "values": {"host_band_gap_eV": 4.82, "stable_charges": null, "transition_levels": [{"charges": "0/-1", "above_valence_band_eV": null, "below_conduction_band_eV": null}, {"charges": "-1/-2", "above_valence_band_eV": 2.3, "below_conduction_band_eV": 2.52, "kind": "hole localised at the defect"}], "formation_energy_with_fermi_level_at_valence_band_top_eV": {"+3": 2.74, "+2": 3.32, "+1": 3.92, "0": null, "-1": 5.99, "-2": 8.29}, "formation_energy_with_fermi_level_in_mid_gap_eV": 3.47, "growth_for_these_energies": {"favours_the_defect": "most", "chemical_potentials_from_elements_at_0_K_eV": {"Mg": -4.91}, "in_equilibrium_with": ["O₂ gas at 1000 K and 1 bar", "solid MgSb₂O₆ from the Materials Project"]}, "opposite_growth": {"chemical_potentials_from_elements_at_0_K_eV": {"Mg": -3.74}, "in_equilibrium_with": ["solid MgO from the Materials Project", "solid MgSb₂O₄ from the Materials Project"], "adds_to_formation_energy_eV": 1.17}, "unpaired_electrons": {"-1": 1, "-2": 0}, "capture_of_a_carrier": {"charge_before": -1, "captures": "electron", "zero_phonon_line_eV": 2.52, "relaxation_energy_eV": 1.19, "mean_phonon_energy_meV": 62, "huang_rhys_factor": 19.3, "classical_barrier_to_nonradiative_capture_eV": 0.37, "emission_peak_if_radiative_eV": 1.33, "emission_width_at_300_K_eV": 0.7}}, "ground_state": {"method": "r²SCAN", "program": "our DFT code", "energy_above_hull_meV_per_atom": 0, "magnetic_order": "none"}, "notes_on_the_results": {"notes": ["Charges from +4 to −2 were calculated, in a supercell of 120 atoms whose images lie 10.3 Å apart. There, at one mean-value k-point, away from Γ, VASP relaxed 53 defect structures with PBEsol, and then, with r²SCAN, the best at each charge that the defect held. A relaxation stops, often at its first step in the second functional, once it is predicted to gain under 4 meV more in the first or 8 meV in the second, and that gain is counted. One that runs out of steps may have up to 50 meV left. The size correction (after Kumagai and Oba) uses a static permittivity of 8.3 to 11.1 by axis. Of two sites it is on the one that is lowest at a charge of −2, by 0.65 eV in PBEsol. Its other charges were started only there, and on another site its levels may differ.", "Aligned by the mean electrostatic potential, HSE06's valence-band top lies 0.87 eV below r²SCAN's, and its conduction-band bottom 0.27 eV above r²SCAN's, whose gap is 3.68 eV with the supercell's settings. These values leave out spin–orbit coupling, which hardly changes the ground state's gap. Unless it is said below, a deep level stays put while those edges move, so its depth changes by that edge's shift.", "The level (0/−1) isn't given: a further hole may well be held like the one before it, but this method can't show how deeply. At the level (−1/−2) the hole is localised on a single O (one with 2 Mg and 1 Sb neighbours). Its energy is taken from the orbital that it empties, in the distorted cell with that orbital filled, since r²SCAN would spread it out, and moves with the valence-band top from r²SCAN to HSE06.", "At a charge of −2, its 6 nearest O (at first 2.05 to 2.14 Å away) move about 0.15 Å outwards. At a charge of +1, with one unpaired electron and 79% of the atoms' spin on two O, one O atom nearby moves 1.2 Å, and then has 1 O at 1.36 Å. At a charge of +2, one O atom nearby moves 2.0 Å, into the empty site, and then has 2 O at 1.49 Å. At a charge of +3, with one unpaired electron and 67% of the atoms' spin on two O, one O atom nearby moves 2.0 Å, into the empty site, and then has 2 O at 1.33 to 1.42 Å. At a charge of −1 the defect has the localised hole. 82% of its orbital is on one O, with 7% on another O nearby. The first O's bond to Sb, of 1.89 Å, lengthens by 0.13 Å, and its 2 bonds to Mg, of 1.97 to 2.03 Å, lengthen by between 0.10 and 0.13 Å.", "At a charge of −1 the defect can capture an electron from the conduction-band bottom, which frees 2.52 eV. The atoms then move, by 2.2 amu^½ Å in mass-weighted distance, and give 1.19 eV to phonons, so the emission peaks at 1.33 eV. Of that relaxation, 0.30 eV is the correction for the cell's size, mostly for the ions' polarisation beyond it. The motion and its forces are only those within the cell. By the forces that set off that motion, the phonons' mean energy is 62 meV, and so the Huang–Rhys factor is 19. That makes the band 0.64 eV wide at half its height in the cold, and 0.70 eV at 300 K. The two states' parabolas cross 0.37 eV up, which is the classical barrier to capture without light. Any error in HSE06's gap passes into these energies. Stiff modes rule the phonons' mean energy, so the Huang–Rhys factor is a lower bound. In our tests in GaN, this method's emission peaks were 0.15 to 0.9 eV too low.", "These further numbers aren't settled. A state at a charge of 0 isn't counted, since this method can't put a further, loosely held hole on the same footing as the trapped first one. If it is counted, then by r²SCAN's own states, at +4, +3, +2, +1, 0, −1 and −2, without the trapped one, (+1/0) lies 1.03 eV above the valence-band top, and (0/−1) lies 1.46 eV above the valence-band top.", "By this method a hole also traps itself in the perfect crystal, by 0.73 eV, so no more than the rest of its depth binds it to the defect. Whether a charge more positive than 0 is stable isn't known, since that turns on an energy that this method can't give.", "These numbers aren't settled, and are only for information. The charges that came out stable are +3, +2, +1, −1 and −2. With the Fermi level at the valence-band top, the formation energy came out at 5.74 eV or less at a charge of 0. A bound isn't a run's energy, but that of the next charge with a weakly bound carrier added. Counted from the valence-band top, the runs put the level (+3/+2) at 0.58 eV, the level (+2/+1) at 0.60 eV and the level (+1/−1) at 1.03 eV.", "O₂ is taken as no richer than at 1000 K and 1 bar, and all else is at 0 K. With the Fermi level less than 0.68 eV below the conduction-band bottom its energy is below zero, so it would form until it had pushed the Fermi level back.", "Only the nearest neighbours are listed, so longer bonds may be left out. HSE06 often makes so wide a gap too narrow, by a few tenths of an eV or, in the widest, by over 2 eV, so levels may lie further from one edge or both than is given, and one just inside the true gap may be missed. The edges' error also passes into the formation energies of charged states, and of those with a shallow or localised carrier."]}, "run_times": {"this_property": ["Our DFT code, HSE06 single point (30 atoms, 36 k-points): 46 s on 16 vCPUs (AMD EPYC).", "Our DFT code, r²SCAN single point with band energies (30 atoms, 72 k-points, bands at 4 k-points): 16 s on 4 vCPUs (AMD EPYC).", "Our DFT code, r²SCAN DFPT Γ-point phonons, permittivity and Born charges with their ground state (30 atoms, 36 k-points, further k-points of its own for the field's response): 64 s on 16 vCPUs (AMD EPYC).", "pydefect, finite-size charge corrections, 62 runs: 2 to 6 s each on 4 vCPUs, summing to 2.6 min.", "Its runs, timed or not, include those on the perfect crystal, and any on an element, but not those behind its hull of competing phases."]}}